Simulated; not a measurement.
{"step": "AlH(CH3)2* + CuCl* → AlH(CH3)2Cl* + Cu*", "face": "η₂-CuAl(001)", "about": "Part of a network of reactions for the thermal atomic layer deposition of CuAl on itself. The slab was cut from the crystal at rev-vdW-DF2's lattice (a = 12.064, b = 4.085, c = 6.914 Å), and is 11.3 Å thick, with its lowest 70% of atoms held and Al and Cu outermost. That cell is monoclinic, with β = 124.9°. In rev-vdW-DF2 it had the lowest surface energy of 43 endings of 6 low-index faces that aren't polar, each in its smallest cell, at chemical potentials midway between those of the film's equilibria with its two neighbouring solids. In rev-vdW-DF2's tests of this slab with Cl, CO and an adatom, a finer k-mesh than the energies' moved an energy of adsorption by up to 0.02 eV (1.6%), a wider cell (where the site was the same) by 0.01 eV (1.1%), and more held layers by 0.05 eV (3.6%), where the percentages are of those energies' mean size. The film is taken to be this form of the crystal, though it may grow in another, or be amorphous.", "method": "Plane-wave PAW DFT in our DFT code. rev-vdW-DF2 made the structures and vibrations, from starts that learned potentials proposed, and r²SCAN+rVV10, optB88-vdW and RPBE are single points on those structures. optB88-vdW is close kin to rev-vdW-DF2, so their agreement shows little, and RPBE has no dispersion, so it binds large fragments too weakly. A star marks what is adsorbed. Each fragment is alone in its cell on a clean face, where a film that grows is crowded and rough. Energies are electronic, with no zero-point energy unless they say so. The slab is Al60Cu55, with its lowest 80 atoms held, in a cell of 1.23 nm² by 30 Å, with a dipole correction. Its k-mesh is 2×2 shifted for structures and 3×3 shifted for energies, which are extrapolated from a Gaussian smearing of 0.2 eV. Each energy had a search for lower electronic states. rev-vdW-DF2's also tested for a magnet, and the other methods have spin only where it found one. Wavenumbers are with the slab held still, so by the reduced mass the stretch of a bond to one of its atoms is too low, by up to about half where that atom is much the lighter. Reactants and products are each at their lowest found, and apart, from runs that aren't among those timed here. For a metal complex that any cycle doses, a whole silane, H2, O2, O3 and N2O, that is only among the forms in which it lands from the gas. Atoms count as bonded within 1.22 times the sum of their covalent radii plus 0.1 Å, and hollows of different stacking aren't told apart.", "search": "The learned potential PET-MAD began 18 scans and 40 guesses with the bonds half made, and refined the lowest, which it also tried at 24 other places. Another learned potential climbed from 32 copies of the lowest tops. DFT tried 2 of the lowest paths, and a lower one may exist. Moves between sites and conformers are taken to be faster than the step. One calculator jumped between all these structures, which is the likely cause of any warning on its trajectory's energy.", "known_errors": ["Against 15 barriers of small molecules on Ru, Rh, Ir and NiAl, derived from measurements (three are those of functionals that match molecular beams, one of them RPBE), the mean absolute error was 0.41 eV (46% of the mean size) in rev-vdW-DF2, 0.50 (55%) in r²SCAN+rVV10, 0.35 (39%) in optB88-vdW and 0.16 (18%) in RPBE. On average rev-vdW-DF2 put the 7 from the gas 0.56 eV (77%) too low, the 5 splittings on the surface 0.29 eV (31%) too low and the 3 recombinations 0.28 eV (22%) too high. In rev-vdW-DF2, 29 differences between them of over 0.2 eV (0.87 on average) were 58% off, and 86% had the right sign. So rev-vdW-DF2 missed our pass mark (0.2 eV and 25%, with differences under 50% off and 85% right in sign). RPBE met it. Trends between faces are barely tested. No measured case had a halogen, a precursor or a large ligand, or was on Mo or a silicide.", "In all 26 whole reactions that were checked against tabulated enthalpies (of metal halides, carbonyls and RuO₄), all four methods put the way from the gaseous precursor to the film too far uphill, by a mean 1.6 to 1.9 eV a molecule (47% to 57% of the mean size). Their spread doesn't show this error, and how it's shared among the steps is unknown.", "A random 162 steps were searched again on PET-MAD alone, about three times as hard and from another seed. In rev-vdW-DF2 its top was over 0.1 eV lower (about 14% of a typical barrier) in 24, and that much higher in 11. Only 10 of the lower ones were converged saddles that lead to the products, and those were at most 0.5 eV lower.", "As a test of the program alone, VASP made r²SCAN+rVV10 single points on the same structures for 1099 steps of smaller fragments without spin. Its barriers differed from our DFT code's by a mean 0.004 eV (0.6% of their mean size), and by at most 0.03."], "outcome": "The top is a saddle that was converged on DFT's forces, with a negative curvature along its mode. DFT relaxations from its two sides gave the structures before and after it. Those could stop at 0.05 eV/Å, so either may be a shelf and no true minimum.", "top_above_the_reactants_eV": {"rev-vdW-DF2": 0.55, "r²SCAN+rVV10": 0.72, "optB88-vdW": 0.51, "RPBE": 0.71, "range": "0.21 eV, 34% of their mean size (0.21 eV without RPBE)"}, "reaction_energy_eV": {"rev-vdW-DF2": 0.25, "r²SCAN+rVV10": 0.56, "optB88-vdW": 0.1, "RPBE": 0.09, "range": "0.47 eV, 188% of their mean size (0.46 eV without RPBE)", "signs": "agree"}, "rates": {"about": "By transition-state theory, at kT/h over the highest in free energy of the top and the two sides, with no tunnelling, diffusion or count of equivalent paths. Where two fragments meet, a constant is per site, and is to be multiplied by both coverages. The adsorbate's atoms vibrate harmonically on a rigid slab, with imaginary modes and those under 50 cm⁻¹ raised to that, which understates the entropy of what is loosely bound.", "°C": [200, 300, 400], "forward": {"rev-vdW-DF2_zero_point_change_to_the_top_eV": -0.01, "rev-vdW-DF2_prefactor_over_the_top_at_300_°C_per_s": "1.7e+12", "log10_rate_constant_per_s": {"rev-vdW-DF2": [6.4, 7.4, 8.1], "r²SCAN+rVV10": [4.6, 6.0, 6.9], "optB88-vdW": [6.8, 7.8, 8.4], "RPBE": [4.7, 6.0, 6.9], "range": [2.2, 1.8, 1.5], "range_without_RPBE": [2.2, 1.8, 1.5]}}, "backward": {"rev-vdW-DF2_zero_point_change_to_the_top_eV": -0.01, "rev-vdW-DF2_prefactor_over_the_top_at_300_°C_per_s": "2.3e+11", "log10_rate_constant_per_s": {"rev-vdW-DF2": [8.3, 8.8, 9.2], "r²SCAN+rVV10": [9.8, 10.1, 10.3], "optB88-vdW": [7.0, 7.8, 8.3], "RPBE": [4.8, 5.9, 6.7], "range": [5.0, 4.2, 3.6], "range_without_RPBE": [2.8, 2.3, 2.0]}}}, "in_rev-vdW-DF2": {"apart": {"AlH(CH3)2*": "Al to 3 Al and 2 Cu; C to 1 Al; H to 1 Al", "CuCl*": "Cu to 3 Al and 2 Cu; Cl to 1 Al", "AlH(CH3)2Cl*": "Cl to 1 Al; H to 1 Al", "Cu*": "Cu to 3 Al and 2 Cu"}, "along_the_path": {"before": {"eV_against_the_top_on_the_structures_mesh": -0.32, "parting_Cu11–Cl12_Å": 2.36, "forming_Al1–Cl12_Å": 4.69, "bonded": "Al to 3 Al and 2 Cu; C to 1 Al; H to 1 Al; Cu to 3 Al and 2 Cu; Cl to 1 Al"}, "top": {"eV_against_the_top_on_the_structures_mesh": 0.0, "parting_Cu11–Cl12_Å": 3.26, "forming_Al1–Cl12_Å": 3.54, "bonded": "Al to 3 Al and 2 Cu; C to 1 Al; H to 1 Al; Cu to 3 Al and 2 Cu; Cl to 2 Al"}, "after": {"eV_against_the_top_on_the_structures_mesh": -0.12, "parting_Cu11–Cl12_Å": 4.28, "forming_Al1–Cl12_Å": 2.56, "bonded": "Al to 3 Al and 2 Cu; C to 1 Al; H to 1 Al; Cu to 3 Al and 2 Cu; Cl to 1 Al"}}, "at_the_top": {"bonds_to_the_slab_Å": {"Al1–Al(s)": [2.68, 2.93, 2.93], "Al1–Cu(s)": [2.72, 2.79], "C2–Al(s)": [2.26], "H10–Al(s)": [1.72], "Cu11–Cu(s)": [2.44, 2.53], "Cu11–Al(s)": [2.44, 2.48, 2.6], "Cl12–Al(s)": [2.39, 2.67]}, "own_bonds_Å": {"Al1–C2": 2.1, "Al1–C6": 1.98, "Al1–H10": 1.75}, "bader_charge_e": -1.9, "bader_charges_e": {"Al1": 1.9, "C2": -0.91, "C6": -0.69, "Cu11": -0.61, "Cl12": -0.83}, "work_function_eV": {"clean": 4.09, "with_it": 4.2}, "d_band_centre_of_the_bonded_atoms_when_clean_eV": -3.64, "largest_move_of_a_slab_atom_Å": 0.43, "wavenumbers_cm-1": "32i 88 94 101 106 122 128 133 146 149 150 172 195 205 287 437 535 592 601 652 659 681 1167 1206 1211 1369 1380 1393 1399 1416 2894 2919 2931 2998 3009 3011", "structure_Å": "Al1 0.00 0.00 1.75; C2 0.96 1.77 2.34; H3 1.99 1.53 2.65; H4 0.30 1.68 3.23; H5 0.90 2.86 2.18; C6 -0.92 -0.72 3.34; H7 -1.84 -0.16 3.57; H8 -0.26 -0.66 4.23; H9 -1.20 -1.78 3.19; H10 1.49 -0.93 1.65; Cu11 -4.75 4.62 1.06; Cl12 -2.36 2.63 2.01; Cu(s) -0.09 0.24 -1.03; Al(s) 1.07 2.19 0.13; Cu(s) -1.23 -1.64 -0.04; Al(s) -2.32 0.73 0.13; Al(s) 1.36 -1.60 0.07; Cu(s) -4.51 4.68 -1.37; Al(s) -5.90 6.49 -0.10; Al(s) -2.37 4.12 0.15; Cu(s) -3.40 6.49 0.02; Al(s) -5.79 2.61 0.15"}}, "run_times": ["a search for a fragment's poses with the learned potential PET-MAD (125 atoms): 1,720 s on 16 vCPUs (Intel Xeon).", "a search for a step's saddles with the learned potential PET-MAD (127 atoms): 2,176 s on 16 vCPUs (Intel Xeon).", "rev-vdW-DF2 search for a saddle and its ends in our DFT code, with the learned potential PET-MAD choosing the steps (127 atoms): 3,602 s on 16 vCPUs (Intel Xeon).", "rev-vdW-DF2 relaxation of a slab in our DFT code (115 atoms): 109 s on 16 vCPUs (Intel Xeon).", "rev-vdW-DF2 single point on a slab in our DFT code, with a search for lower electronic states, 3 runs (115 to 127 atoms): 36 to 521 s each on 16 vCPUs (AMD EPYC).", "r²SCAN+rVV10 single point on a slab in our DFT code, with a search for lower electronic states, 2 runs (115 to 127 atoms): 228 to 248 s each on 16 vCPUs (AMD EPYC).", "optB88-vdW single point on a slab in our DFT code, with a search for lower electronic states, 2 runs (115 to 127 atoms): 118 to 135 s each on 16 vCPUs (AMD EPYC, Intel Xeon).", "RPBE single point on a slab in our DFT code, with a search for lower electronic states, 2 runs (115 to 127 atoms): 85 to 105 s each on 16 vCPUs (AMD EPYC).", "searches for saddles and their ends with a learned potential, and not DFT (127 atoms): 33 s on one shared H100.", "rev-vdW-DF2 force constants of an adsorbate by finite differences in our DFT code, 2 runs (127 atoms): 1,207 to 1,689 s each on 16 vCPUs (AMD EPYC, Intel Xeon)."]}